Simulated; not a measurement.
{"formula": "Tl4PaU3S12", "space_group": "Im-3m", "property": "magnetic ground state among collinear orders", "method": {"name": "r²SCAN+rVV10", "program": "dft", "known_error": "On compounds of Ce, Yb and the actinides in our tests, it told rightly whether a magnet has a net moment or is an antiferromagnet in 29 of 41, and gave moments to 30 of 43 that have no magnetic order. Its competing phases and elements may have used any of our builds. Put on one zero, their energies agreed within 0.13 meV per atom in nine of ten, but about one magnetic run in fifty ended in another state."}, "notes": ["The moments are spins alone, and a site's is that within a sphere whose radius is about 0.4 of its atom's shortest bond.", "A label such as S2 counts that element's sites, in the structure's order.", "The values with spin–orbit coupling rest on a further run, with no atom moved and the spins started along c. All the others leave it out. A small change in an actinide's spin doesn't show that the coupling matters little.", "Few compounds of Pa have been made, so a missing competing phase is likelier than usual.", "A partly filled 5f shell has several states in r²SCAN, and a calculation can end in one that is up to 0.1 eV per atom above the lowest, with another gap and another ranking of the magnetic orders.", "The moments on uranium are the spins alone, without the orbital moment, which opposes the spin and is usually as large or larger. The real moments on uranium, and their order, may be quite different, or they may vanish.", "r²SCAN puts the filled 5f levels of uranium too high and the empty ones too low, so the real gap may be much wider than r²SCAN's.", "The ground state's band edges weren't searched for again with spin–orbit coupling, so its gap with that may be too wide. The ground state's two gaps alone don't show whether spin–orbit coupling has inverted the bands.", "With spin–orbit coupling a gap in r²SCAN+rVV10 is usually too narrow, unless the bands are inverted, so it needn't be nearer the real one than the gap without."], "caution": "Some of these results are doubtful; see the notes after them.", "values": {"magnetic_order": "antiferromagnetic", "kind_of_order_is_decided_in_this_method": false, "net_moment_μB_per_formula_unit": 0.0, "site_moments_μB": {"Pa": [0.04, -0.04], "U": [1.17, -1.17], "S2": [0.03, -0.03]}, "with_spin_orbit": {"sizes_of_spin_moments_μB": {"U": 1.07}}, "without_it_on_the_same_k_points": {"sizes_of_spin_moments_μB": {"U": 1.18}}, "list_of_orders_from_another_structure_or_filling": [{"order": "the ground state's order (spins opposed in all of the U–U pairs at 5.18 Å)", "energy_meV_per_magnetic_atom": -254}, {"order": "spins opposed in 2/3 of the U–U pairs at 5.18 Å", "energy_meV_per_magnetic_atom": -247}, {"order": "spins opposed in 1/3 of the U–U pairs at 5.18 Å", "energy_meV_per_magnetic_atom": -242}, {"order": "parallel spins", "energy_meV_per_magnetic_atom": 0}]}, "structure": {"cell": {"a": 10.354}, "sites": [["Tl", "8c", 0.25, 0.25, 0.25], ["Pa", "2a", 0, 0, 0], ["U", "6b", 0, 0.5, 0.5], ["S", "12d", 0.25, 0, 0.5], ["S", "12e", 0.2511, 0, 0]], "relaxed_in": "r²SCAN+rVV10", "starting_structure": "a calculated one from the Alexandria database"}, "ground_state": {"method": "r²SCAN+rVV10", "program": "dft", "energy_above_hull_meV_per_atom": 51}, "notes_on_the_results": {"notes": ["By their coarse meshes of k-points, the list's energies can be several meV off.", "The runs in the list of orders had another structure, spin state or filling of the orbitals than the ground state, so their energies don't measure the coupling of its spins.", "Spins are opposed in all of the U–U pairs at 5.18 Å and in none at 7.32 Å. The spins form alternating (111) layers, 3.0 Å apart. The pairs that S bridges at over 140° are U–S–U at 5.18 Å (180°), all opposed.", "This is the lowest state found from five collinear starts. The list's distances and energies, per U, are from rougher runs with fewer k-points, on the structure relaxed from parallel spins. With the two compared states relaxed and with the full k-points, this state lies 254 meV per U below parallel spins. The list leaves out the state without moments, which lies at +425. In the list, the state at 0 is a metal.", "Its orders lie further apart than couplings of spins could put them, mostly by their fillings of the 5f orbitals, so the order is in doubt."]}}